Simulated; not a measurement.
{"formula": "Hf5Fe4Zn", "space_group": "P4/mmm", "property": "magnetic ground state among collinear orders", "method": {"name": "r²SCAN", "program": "dft", "known_error": "On metals of V to Ni other than oxides and halides in our tests, it told rightly whether a magnet has a net moment or is an antiferromagnet in 82 of 96, made strong magnets' net moments 14% too large on average, and gave moments to 13 of 22 that have no magnetic order. Its competing phases and elements may have used any of our builds. Put on one zero, their energies agreed within 0.13 meV per atom in nine of ten, but about one magnetic run in fifty ended in another state."}, "notes": ["The moments are spins alone, and a site's is that within a sphere whose radius is about 0.4 of its atom's shortest bond.", "A label such as Hf3 counts that element's sites, in the structure's order.", "The values with spin–orbit coupling rest on a further run, with no atom moved and the spins started along c. All the others leave it out.", "r²SCAN puts the magnetic metals Cr, Fe and Co too low in energy beside many of their compounds, so one that has been made can seem unstable, most of all where that element is among its competing phases.", "Plain r²SCAN's moments in the antiferromagnetic metals that we tested were about right where the measured ones are large, but 1 to 2 μB too high where those are about 2 μB or less. Plain r²SCAN also gives moments, small or large, to many metals that have no magnetic order."], "caution": "Some of these results are doubtful; see the notes after them.", "structure": {"cell": {"a": 3.173, "c": 15.88}, "sites": [["Hf", "1a", 0, 0, 0], ["Hf", "2g", 0, 0, 0.1948], ["Hf", "2g", 0, 0, 0.3893], ["Fe", "2h", 0.5, 0.5, 0.098], ["Fe", "2h", 0.5, 0.5, 0.2959], ["Zn", "1d", 0.5, 0.5, 0.5]], "relaxed_in": "r²SCAN", "starting_structure": "a calculated one from the Alexandria database"}, "values": {"magnetic_order": "antiferromagnetic", "kind_of_order_is_decided_in_this_method": true, "net_moment_μB_per_formula_unit": 0.0, "site_moments_μB": {"Hf3": [0.17, -0.17], "Fe1": [1.13, -1.13], "Fe2": [1.29, -1.29]}, "with_spin_orbit": {"sizes_of_spin_moments_μB": {"Hf": {"from": 0.0, "to": 0.18}, "Fe": {"from": 1.06, "to": 1.34}}}, "without_it_on_the_same_k_points": {"sizes_of_spin_moments_μB": {"Hf": {"from": 0.0, "to": 0.18}, "Fe": {"from": 1.07, "to": 1.34}}}, "list_of_orders": [{"order": "the ground state's order (spins opposed in all of the Fe1–Fe1 pairs at 3.11 Å, all of the Fe1–Fe2 pairs at 3.14 Å and all of the Fe2–Fe2 pairs at 6.44 Å)", "energy_meV_per_magnetic_atom": -7.5}, {"order": "spins opposed in all of the Fe1–Fe1 pairs at 3.11 Å, all of the Fe1–Fe2 pairs at 3.14 Å and none of the Fe2–Fe2 pairs at 6.44 Å", "energy_meV_per_magnetic_atom": -6.6}, {"order": "spins opposed in all of the Fe1–Fe1 pairs at 3.11 Å, half of the Fe1–Fe2 pairs at 3.14 Å and none of the Fe2–Fe2 pairs at 6.44 Å", "energy_meV_per_magnetic_atom": -2.6}, {"order": "spins opposed in none of the Fe1–Fe1 pairs at 3.11 Å, all of the Fe1–Fe2 pairs at 3.14 Å and none of the Fe2–Fe2 pairs at 6.44 Å", "energy_meV_per_magnetic_atom": 0}]}, "ground_state": {"method": "r²SCAN", "program": "dft", "energy_above_hull_meV_per_atom": 59}, "notes_on_the_results": {"notes": ["By their coarse meshes of k-points, the list's energies can be several meV off.", "Spins are opposed in all of the Fe1–Fe1 pairs at 3.11 Å and in all of the Fe1–Fe2 pairs at 3.14 Å. The spins form alternating (001) layers, 3.1 to 6.5 Å apart.", "This is the lowest state found from 33 collinear starts. The list's distances and energies, per Fe, are from rougher runs with fewer k-points, on the structure relaxed from parallel spins. With the two compared states relaxed and with the full k-points, this state lies 6.5 meV per Fe below the state that parallel spins led to. Some spins of a parallel start turned over by themselves, so there is no relaxed parallel state to compare with. The list leaves out further states, from −0.3 up."]}}